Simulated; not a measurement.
{"formula": "YPuO4", "space_group": "P4/mmm", "property": "magnetic ground state among collinear orders", "method": {"name": "r²SCAN+U (U = 1 eV on Pu)", "program": "dft", "known_error": "Our tests don't give its error for the magnetic order of a compound of Np or Pu, and it can choose the wrong order, or give one to a crystal that really has none."}, "notes": ["The moments are spins alone, and a site's is that within a sphere whose radius is about 0.4 of its atom's shortest bond.", "The values with spin–orbit coupling rest on a further run, with no atom moved and the spins started along c. All the others leave it out. A small change in an actinide's spin doesn't show that the coupling matters little.", "The moments on plutonium are the spins alone, without the orbital moment, which opposes the spin and is usually as large or larger. The real moments on plutonium, and their order, may be quite different, or they may vanish."], "caution": "Some of these results are doubtful; see the notes after them.", "values": {"magnetic_order": "ferromagnetic", "kind_of_order_is_decided_in_this_method": false, "net_moment_μB_per_formula_unit": 3.0, "magnetisation_T": 0.47, "site_moments_μB": {"Pu": 2.95, "O": -0.07}, "with_spin_orbit": {"sizes_of_spin_moments_μB": {"Pu": 2.77}, "net_spin_moment_μB_per_formula_unit": 2.86}, "without_it_on_the_same_k_points": {"sizes_of_spin_moments_μB": {"Pu": 2.95}, "net_spin_moment_μB_per_formula_unit": 3.0}, "list_of_orders": [{"order": "spins opposed in none of the Pu–Pu pairs at 3.75 Å and all at 5.34 Å", "energy_meV_per_magnetic_atom": -0.3}, {"order": "spins opposed in none of the Pu–Pu pairs at 3.75 Å and half at 5.34 Å", "energy_meV_per_magnetic_atom": -0.1}, {"order": "parallel spins", "energy_meV_per_magnetic_atom": 0}, {"order": "spins opposed in 1/4 of the Pu–Pu pairs at 3.75 Å and all at 5.34 Å", "energy_meV_per_magnetic_atom": 5.0}, {"order": "spins opposed in all of the Pu–Pu pairs at 3.75 Å and all at 5.34 Å", "energy_meV_per_magnetic_atom": 27}]}, "structure": {"cell": {"a": 3.749, "c": 5.341}, "sites": [["Y", "1a", 0, 0, 0], ["Pu", "1d", 0.5, 0.5, 0.5], ["O", "4i", 0, 0.5, 0.2619]], "relaxed_in": "r²SCAN+U (U = 1 eV on Pu)", "starting_structure": "a calculated one, made by putting other elements into a structure from the Materials Project or the Crystallography Open Database and relaxing it with the learned potential PET-OMat"}, "ground_state": {"method": "r²SCAN+U", "program": "dft", "energy_above_hull_meV_per_atom": 41}, "notes_on_the_results": {"notes": ["By their coarse meshes of k-points, the list's energies can be several meV off.", "The crystal lies 41 meV per atom above another structure of this formula, one from OQMD in space group R-3m.", "The magnetic order is undecided, since the lowest states are too close to rank with confidence. One of them has opposed spins and no net moment, and the values are for another.", "No state is clearly lower than this one, of those found from nine collinear starts. The list's distances and energies, per Pu, are from rougher runs with fewer k-points, on the structure relaxed from parallel spins. With the full k-points, and relaxed only where that promised a gain, the best other state lies 0.3 meV per Pu lower. That is so slight that parallel spins are shown by convention. The gap depends on the order: in r²SCAN+U and on the same k-points, another state, with opposed spins and no net moment, has a gap that is 0.17 eV wider. The list leaves out further states, from +9.6 up.", "The electrons with a U may settle in several states, and this is the lowest that a search found in this cell."]}}